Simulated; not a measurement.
{"formula": "Zr11Os4", "space_group": "Fm-3m", "property": "phonon spectrum", "method": {"name": "harmonic phonons by finite displacements in r²SCAN", "program": "The DFT code for the forces and phonopy 4.13 for the interpolation, with our own scripts for the force constants and sums", "known_error": "In our tests on crystals that r²SCAN makes magnetic metals, the highest optical frequency at Γ, without any longitudinal shift, was typically 4% from the measured one and at worst 19% (12 crystals), but it gave a stable ferromagnet (hcp Co) a large imaginary mode in two programs."}, "notes": ["The force constants are from frozen waves at 3 distinct wavevectors, on a superlattice that is at least 19 Å across.", "The electrons are smeared by 0.15 eV, which weakens any anomaly that comes from the Fermi surface.", "The sums over the modes are given whether or not the crystal survives to each temperature, and leave out anharmonicity, thermal expansion, the electrons' part and the spins' part.", "The forces are those of its calculated ferrimagnetic order at 0 K.", "The k-points can move a metal's low modes far: in our tests a denser mesh raised one by half in one metal, and made a large imaginary one real in another.", "The spectrum is that of this magnetic state, and weak moments that the real metal lacks could hide an instability.", "An instability that the Fermi surface causes between the calculated wavevectors could be missed, as could a weak one to a uniform strain.", "The Debye temperature is that of a Debye spectrum with the same mean frequency, and can lie far from the usual one, which rests on the sound waves.", "The dispersion's lines are in the reciprocal axes of the conventional cell, and run from Γ up to the wave that doubles the primitive cell. A point with * is interpolated, which is least sure for the lowest branches, and can make a real mode imaginary.", "The values leave out spin–orbit coupling."], "caution": "Some of these results are doubtful; see the notes after them.", "structure": {"cell": {"a": 13.474}, "sites": [["Zr", "24e", 0.2, 0, 0], ["Zr", "32f", 0.163, 0.163, 0.163], ["Zr", "32f", 0.3833, 0.3833, 0.3833], ["Os", "4a", 0, 0, 0], ["Os", "4b", 0.5, 0.5, 0.5], ["Os", "24d", 0, 0.25, 0.25]], "relaxed_in": "r²SCAN", "starting_structure": "a calculated one from the Materials Project"}, "values": {"has_imaginary_modes": false, "highest_frequency_cm-1": 241, "optical_frequencies_at_gamma_cm-1": [43, 43, 43, 66, 66, 66, 70, 70, 70, 80, 80, 80, 89, 89, 89, 94, 94, 94, 94, 94, 103, 103, 103, 106, 106, 107, 107, 107, 113, 113, 113, 119, 119, 124, 124, 124, 126, 126, 126, 127, 130, 130, 130, 130, 143, 143, 143, 160, 160, 160, 162, 162, 162, 162, 165, 165, 165, 175, 177, 177, 177, 178, 178, 178, 181, 181, 181, 181, 181, 189, 198, 198, 200, 200, 200, 213, 213, 213, 213, 213, 215, 215, 215, 226, 226, 226, 233], "frequencies_at_zone_boundary_cm-1": {"L": [41, 41, 43, 43, 52, 58, 58, 65, 65, 68, 73, 82, 82, 84, 87, 87, 90, 90, 90, 90, 92, 94, 98, 101, 101, 104, 104, 106, 106, 106, 106, 108, 109, 109, 111, 118, 118, 120, 120, 126, 129, 131, 132, 134, 134, 134, 134, 144, 145, 147, 147, 147, 147, 160, 160, 164, 164, 167, 167, 170, 171, 171, 176, 176, 176, 176, 176, 185, 193, 193, 194, 194, 194, 197, 198, 198, 202, 205, 205, 205, 213, 213, 214, 214, 216, 216, 227, 228, 228, 237], "X": [42, 49, 49, 49, 49, 61, 63, 63, 66, 72, 75, 75, 75, 75, 76, 83, 83, 87, 88, 91, 96, 97, 97, 98, 101, 102, 102, 103, 108, 108, 111, 112, 114, 114, 117, 117, 120, 121, 125, 130, 130, 132, 132, 133, 135, 135, 137, 142, 142, 145, 148, 151, 157, 157, 162, 162, 162, 164, 165, 171, 173, 173, 176, 176, 176, 184, 184, 185, 185, 185, 192, 192, 193, 198, 198, 199, 199, 200, 204, 204, 206, 209, 214, 214, 214, 221, 228, 232, 232, 241]}, "dispersion_cm-1": {"(ζ, 0, 0)": {"ζ = 0": [0, 0, 0, 43, 43, 43, 66, 66, 66, 70, 70, 70, 80, 80, 80, 89, 89, 89, 94, 94, 94, 94, 94, 103, 103, 103, 106, 106, 107, 107, 107, 113, 113, 113, 119, 119, 124, 124, 124, 126, 126, 126, 127, 129, 129, 129, 130, 143, 143, 143, 160, 160, 160, 161, 162, 162, 162, 165, 165, 165, 175, 177, 177, 177, 178, 178, 178, 181, 181, 181, 181, 181, 189, 198, 198, 199, 199, 199, 213, 213, 213, 213, 213, 215, 215, 215, 226, 226, 226, 233], "ζ = 1/2*": [26, 26, 50, 53, 53, 56, 56, 58, 58, 70, 74, 74, 76, 80, 80, 87, 91, 91, 92, 92, 95, 97, 97, 99, 101, 101, 101, 103, 103, 106, 110, 112, 112, 116, 116, 121, 121, 121, 123, 125, 130, 130, 131, 134, 135, 135, 136, 141, 141, 143, 152, 155, 155, 157, 158, 162, 162, 166, 166, 171, 171, 172, 175, 177, 177, 181, 181, 181, 182, 182, 191, 191, 193, 199, 199, 199, 201, 207, 207, 207, 207, 211, 213, 215, 215, 223, 223, 229, 229, 237], "ζ = 1": [42, 49, 49, 49, 49, 61, 63, 63, 66, 72, 75, 75, 75, 75, 76, 83, 83, 87, 88, 91, 96, 97, 97, 98, 101, 102, 102, 103, 108, 108, 111, 112, 114, 114, 117, 117, 120, 121, 125, 130, 130, 132, 132, 133, 135, 135, 137, 142, 142, 145, 148, 151, 157, 157, 162, 162, 162, 164, 165, 171, 173, 173, 176, 176, 176, 184, 184, 185, 185, 185, 192, 192, 193, 198, 198, 199, 199, 200, 204, 204, 206, 209, 214, 214, 214, 221, 228, 232, 232, 241]}, "(ζ, ζ, 0)": {"ζ = 0": [0, 0, 0, 43, 43, 43, 66, 66, 66, 70, 70, 70, 80, 80, 80, 89, 89, 89, 94, 94, 94, 94, 94, 103, 103, 103, 106, 106, 107, 107, 107, 113, 113, 113, 119, 119, 124, 124, 124, 126, 126, 126, 127, 129, 129, 129, 130, 143, 143, 143, 160, 160, 160, 161, 162, 162, 162, 165, 165, 165, 175, 177, 177, 177, 178, 178, 178, 181, 181, 181, 181, 181, 189, 198, 198, 199, 199, 199, 213, 213, 213, 213, 213, 215, 215, 215, 226, 226, 226, 233], "ζ = 1/2*": [36, 38, 47, 50, 57, 57, 59, 60, 64, 66, 75, 76, 80, 82, 83, 84, 85, 91, 91, 92, 94, 97, 99, 100, 101, 102, 102, 103, 106, 107, 108, 110, 111, 113, 116, 118, 120, 123, 124, 126, 128, 130, 130, 133, 134, 136, 136, 138, 142, 147, 148, 148, 153, 157, 160, 162, 163, 165, 169, 169, 171, 173, 175, 176, 178, 180, 181, 184, 187, 188, 193, 194, 196, 197, 198, 200, 200, 204, 206, 207, 209, 211, 213, 213, 215, 220, 227, 229, 229, 238], "ζ = 1": [42, 49, 49, 49, 49, 61, 63, 63, 66, 72, 75, 75, 75, 75, 76, 83, 83, 87, 88, 91, 96, 97, 97, 98, 101, 102, 102, 103, 108, 108, 111, 112, 114, 114, 117, 117, 120, 121, 125, 130, 130, 132, 132, 133, 135, 135, 137, 142, 142, 145, 148, 151, 157, 157, 162, 162, 162, 164, 165, 171, 173, 173, 176, 176, 176, 184, 184, 185, 185, 185, 192, 192, 193, 198, 198, 199, 199, 200, 204, 204, 206, 209, 214, 214, 214, 221, 228, 232, 232, 241]}, "(ζ, ζ, ζ)": {"ζ = 0": [0, 0, 0, 43, 43, 43, 66, 66, 66, 70, 70, 70, 80, 80, 80, 89, 89, 89, 94, 94, 94, 94, 94, 103, 103, 103, 106, 106, 107, 107, 107, 113, 113, 113, 119, 119, 124, 124, 124, 126, 126, 126, 127, 129, 129, 129, 130, 143, 143, 143, 160, 160, 160, 161, 162, 162, 162, 165, 165, 165, 175, 177, 177, 177, 178, 178, 178, 181, 181, 181, 181, 181, 189, 198, 198, 199, 199, 199, 213, 213, 213, 213, 213, 215, 215, 215, 226, 226, 226, 233], "ζ = 1/4*": [23, 23, 46, 46, 49, 54, 58, 60, 60, 70, 70, 75, 82, 82, 87, 88, 88, 90, 94, 94, 95, 96, 97, 97, 101, 101, 102, 105, 105, 107, 107, 108, 113, 113, 118, 118, 121, 121, 125, 126, 128, 130, 130, 132, 134, 136, 136, 141, 147, 149, 149, 151, 151, 151, 155, 164, 164, 168, 168, 170, 173, 173, 175, 176, 176, 181, 181, 183, 185, 186, 186, 187, 193, 199, 199, 199, 203, 203, 208, 208, 210, 212, 215, 215, 217, 217, 226, 227, 227, 236], "ζ = 1/2": [41, 41, 43, 43, 52, 58, 58, 65, 65, 68, 73, 82, 82, 84, 87, 87, 90, 90, 90, 90, 92, 94, 98, 101, 101, 104, 104, 106, 106, 106, 106, 108, 109, 109, 111, 118, 118, 120, 120, 126, 129, 131, 132, 134, 134, 134, 134, 144, 145, 147, 147, 147, 147, 160, 160, 164, 164, 167, 167, 170, 171, 171, 176, 176, 176, 176, 176, 185, 193, 193, 194, 194, 194, 197, 198, 198, 202, 205, 205, 205, 213, 213, 214, 214, 216, 216, 227, 228, 228, 237]}}, "density_of_states": {"bin_width_cm-1": 20, "percent_of_modes": [0, 1, 7, 6, 12, 14, 12, 8, 12, 12, 10, 5, 0]}, "mean_frequency_cm-1": 139, "mean_frequency_by_element_cm-1": {"Zr": 149, "Os": 111}, "debye_temperature_of_the_mean_frequency_K": 266, "widest_gap_cm-1": 0, "zero_point_energy_meV_per_atom": 25.8, "vibrational_free_energy_meV_per_atom": {"50 K": 25, "100 K": 20, "200 K": -2, "298 K": -36, "600 K": -184, "1000 K": -439}, "vibrational_entropy_J_per_K_mol_atoms": {"50 K": 4.6, "100 K": 14.0, "200 K": 28.3, "298 K": 37.7, "600 K": 54.7, "1000 K": 67.4}, "isochoric_heat_capacity_J_per_K_mol_atoms": {"50 K": 9.0, "100 K": 17.8, "200 K": 22.8, "298 K": 23.9, "600 K": 24.7, "1000 K": 24.8}, "isochoric_specific_heat_at_298_K_J_per_g_K": 0.203, "mean_on_site_force_constant_N_per_m": {"Zr": 135, "Os": 155}, "rms_displacement_along_one_axis_at_298_K_Å": {"Zr": 0.086, "Os": 0.073}, "rms_displacement_along_one_axis_at_0_K_Å": {"Zr": 0.039, "Os": 0.031}}, "ground_state": {"method": "r²SCAN", "program": "dft", "energy_above_hull_meV_per_atom": 6, "magnetic_order": "ferrimagnetic", "kind_of_order_is_decided_in_this_method": false}, "notes_on_the_results": {"notes": ["Those differ slightly, which adds to the error of any difference between the runs, and can by itself fail a check.", "The zone's boundary is listed only where a wave doubles the cell. The softest mode there has 68% of its kinetic energy on Zr and 32% on Os, and moves the atoms mostly across the wavevector.", "The spectrum has no gap wider than 6 cm⁻¹.", "The remaining notes are on the crystal's structure and ground state.", "The magnetic order is undecided, since the lowest states are too close to rank with confidence. DFT often gives a metal weak moments that the real one lacks, so this one's may not be real."]}, "run_times": {"this_property": ["r²SCAN single point (30 atoms, 6×6×6 k-mesh, spin-polarised): 2.0 min on 16 vCPUs (Intel Xeon).", "r²SCAN single point, 6 runs (60 atoms, 108 k-points, spin-polarised): 45 to 67 min each on 32 vCPUs (Intel Xeon), summing to 5.4 h.", "r²SCAN single point, 8 runs (30 atoms, 6×6×6 k-mesh, spin-polarised): 31 to 41 min each on 16 vCPUs (Intel Xeon), summing to 4.7 h.", "r²SCAN single point, 14 runs (60 atoms, 108 k-points, spin-polarised): 49 min to 1.9 h each on 32 vCPUs (Intel Xeon), summing to 16 h.", "phonopy, phonon spectrum and thermal properties from given force constants (30 atoms): 2 s on 4 vCPUs (AMD EPYC).", "phonopy, phonon density of states from given force constants (30 atoms): 1 s on 4 vCPUs (AMD EPYC).", "phonopy, phonon dispersion from given force constants (30 atoms): 1 s on 4 vCPUs (AMD EPYC).", "Together these used 748 vCPU-hours."]}}